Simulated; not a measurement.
{"formula": "LiGa4I5", "space_group": "I4", "property": "electric field gradients and quadrupole couplings", "method": {"name": "r²SCAN+rVV10", "program": "dft", "known_error": "In our tests on 74 crystals, 83 quadrupole couplings of various elements lay typically 10% from the measured ones, and within 25% four times in five, though small ones can be far off."}, "notes": ["The gradients are for atoms at rest. Vzz is the tensor's principal value of largest size. A coupling is the size of eQVzz/h, for the isotope's tabulated quadrupole moment Q (Stone, IAEA, INDC(NDS)-0833, 2021). A site's number counts its element's sites in the structure's order.", "Spin–orbit coupling is left out, which can move the gradients at and beside I. In our tests it moved some heavy elements' by next to nothing, and Bi's in Bi₂Se₃ by over half.", "The remaining notes are on the crystal's structure and ground state.", "The gap of a halide in r²SCAN+rVV10 is typically 25 to 35% too narrow, by our tests."], "structure": {"cell": {"a": 10.118, "c": 6.456}, "sites": [["Li", "2a", 0, 0, 0], ["Ga", "8c", 0.1001, 0.3, 0.5341], ["I", "2a", 0, 0, 0.5398], ["I", "8c", 0.099, 0.2795, 0.0349]], "relaxed_in": "r²SCAN+rVV10", "starting_structure": "a calculated one from the Alexandria database"}, "values": {"sites": {"Li": {"Vzz_1e21_V_per_m2": 0.034, "asymmetry": 0.0, "isotope": "7Li", "quadrupole_coupling_size_MHz": 0.033, "highest_NQR_line_MHz": 0.017}, "Ga": {"Vzz_1e21_V_per_m2": 0.44, "asymmetry": 0.23, "isotope": "69Ga", "quadrupole_coupling_size_MHz": 1.8, "highest_NQR_line_MHz": 0.908}, "I1": {"Vzz_1e21_V_per_m2": -11.2, "asymmetry": 0.0, "Vzz_axis": "along c (towards a neighbouring Li)", "isotope": "127I", "quadrupole_coupling_size_MHz": 187, "highest_NQR_line_MHz": 56.1}, "I2": {"Vzz_1e21_V_per_m2": -6.9, "asymmetry": 0.27, "Vzz_axis": "at right angles to c (towards a neighbouring Li)", "isotope": "127I", "quadrupole_coupling_size_MHz": 115, "highest_NQR_line_MHz": 34.0}}}, "ground_state": {"method": "r²SCAN+rVV10", "program": "dft", "energy_above_hull_meV_per_atom": 109, "magnetic_order": "none"}, "notes_on_the_results": {"notes": ["By Löwdin's projections, I1's p orbital along the axis of Vzz holds 1.88 electrons, and the two across it 1.68 each on average; I2's p orbital along the axis of Vzz holds 1.81 electrons, and the two across it 1.69 each on average. These counts move charge from anions to cations, so they compare only between sites with like neighbours, and to about 0.03 electron. In our tests an imbalance of under 0.2 electron followed the gradient poorly."]}, "run_times": {"this_property": ["r²SCAN+rVV10 single point with electric field gradients (10 atoms, 108 k-points): 37 s on 4 vCPUs (Intel Xeon).", "r²SCAN+rVV10 single point (10 atoms, 108 k-points): 43 s on 4 vCPUs (Intel Xeon).", "Together these used 5.3 vCPU-minutes."]}}